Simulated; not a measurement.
{"formula": "CdZn4Te4Se", "space_group": "Imm2", "property": "point defect", "of": {"defect": "Al on Zn's site", "site": ["Zn", "4d", 0, 0.4032, 0.0313]}, "method": {"name": "r²SCAN+rVV10 supercell at one k-point, searched from several starting structures in PBEsol, corrected for its size, and set against HSE06's band edges", "program": "VASP 6.6.1, with our DFT code for the band edges and the permittivity, and pydefect 0.10.1 for the correction"}, "notes": ["Only the nearest neighbours are listed, so longer bonds may be left out.", "The remaining notes are on the crystal's structure and ground state.", "The gap in r²SCAN+rVV10 is typically 20 to 30% too narrow, by our tests.", "With spin–orbit coupling a gap in r²SCAN+rVV10 is usually too narrow, so it needn't be nearer the real one than the gap without."], "structure": {"cell": {"a": 4.304, "b": 21.417, "c": 6.097}, "sites": [["Cd", "2a", 0, 0, 0], ["Zn", "4d", 0, 0.2029, 0.0334], ["Zn", "4d", 0, 0.4032, 0.0313], ["Te", "4d", 0, 0.1029, 0.2845], ["Te", "4d", 0, 0.3027, 0.2844], ["Se", "2b", 0, 0.5, 0.2459]], "relaxed_in": "r²SCAN+rVV10", "starting_structure": "a calculated one, made by putting other elements into a structure from the Materials Project or the Crystallography Open Database and relaxing it with the learned potential PET-OMat"}, "values": {"host_band_gap_eV": 2.03, "stable_charges": [1, 0], "transition_levels": [{"charges": "+1/0", "above_valence_band_eV": 2.01, "below_conduction_band_eV": 0.02, "kind": "shallow donor"}], "formation_energy_with_fermi_level_at_valence_band_top_eV": {"+1": -0.77, "0": 1.25, "-1": 3.55}, "formation_energy_with_fermi_level_in_mid_gap_eV": 0.25, "growth_for_these_energies": {"favours_the_defect": "most", "chemical_potentials_from_elements_at_0_K_eV": {"Al": -0.15, "Zn": -0.04}, "in_equilibrium_with": ["the phases into which the crystal would decompose, in its place", "elemental Cd", "solid CdTe from the Materials Project", "solid ZnSe from the Materials Project", "solid ZnTe from the Materials Project", "solid ZnAl₂Se₄ from the Materials Project"]}}, "ground_state": {"method": "r²SCAN+rVV10", "program": "our DFT code", "energy_above_hull_meV_per_atom": 13, "magnetic_order": "none"}, "notes_on_the_results": {"notes": ["Charges from +1 to −1 were calculated, in a supercell of 50 atoms whose images lie 10.5 Å apart. There, at one mean-value k-point, away from Γ, VASP relaxed 13 defect structures with PBEsol, and then, with r²SCAN+rVV10, the best at each charge that the defect held. A relaxation stops, often at its first step in the second functional, once it is predicted to gain under 4 meV more in the first or 8 meV in the second, and that gain is counted. One that runs out of steps may have up to 50 meV left. The size correction (after Kumagai and Oba) uses a static permittivity of 10.3. Of two sites it is on the one that is lowest at a charge of +1, by 0.08 eV in PBEsol. Its other charges were started only there, and on another site its levels may differ.", "Aligned by the mean electrostatic potential, HSE06's valence-band top lies 0.26 eV below r²SCAN+rVV10's, and its conduction-band bottom 0.22 eV above r²SCAN+rVV10's, whose gap is 1.55 eV with the supercell's settings. These values leave out spin–orbit coupling, which narrows the ground state's gap by 0.23 eV. Unless it is said below, a deep level stays put while those edges move, so its depth changes by that edge's shift.", "The level (+1/0) is shallow: no deeper state of its electron was found by a search that began in PBEsol, and a hydrogen-like model with a calculated band mass of 0.12 free-electron masses binds it by roughly 0.016 eV. No negative state was found to be stable in the gap (though the crossing (+1/−1) lies only 0.13 eV inside the conduction band).", "At a charge of +1, it has 1 Se at 2.42 Å and 3 Te at 2.65 Å, where Zn had 1 Se at 2.45 Å and 3 Te at 2.64 Å.", "At a charge of −1 it or the atoms near it can rearrange, but the best such structure that was found misses being stable by 0.27 eV where it comes nearest: it has 1 Se at 2.49 Å, 1 Cd at 2.63 Å and 2 Te at 2.70 to 2.74 Å, where Zn had 1 Se at 2.45 Å and 3 Te at 2.64 Å (of which 1 Te is now 3.67 Å away), and lies 1.3 Å off the site.", "These energies put the crystal 13 meV per atom above its competing phases of other formulas, which is within the functional's error, so it is taken as level with them, which narrows the chemical potentials' range or fixes them.", "With the Fermi level less than 0.77 eV above the valence-band top its energy is below zero, so it would form until it had pushed the Fermi level back."], "on_the_method": {"known_error": "Twenty donors' levels were 0.15 eV from measured ones on average, but the seven deeper than 0.1 eV were 0.4 off and the worst 1.4; formation energies were 0.5 eV off for Schottky and Frenkel pairs, nearly all in halides, and a like calculation of neutral oxygen vacancies was 0.8 eV off."}}, "run_times": {"this_property": ["Our DFT code, r²SCAN single point, 2 runs (10 atoms): 8 s (36 k-points) and 19 s (200 k-points) on 4 vCPUs (AMD EPYC 9R45).", "Our DFT code, r²SCAN single point with band energies, 2 runs (10 atoms, 36 k-points): 14 s (bands at 4 k-points) and 42 s (bands at 60 k-points) on 4 vCPUs (Intel Xeon).", "Our DFT code, HSE06 single point (10 atoms, 48 k-points): 87 s on 16 vCPUs (AMD EPYC).", "Our DFT code, r²SCAN single point with band energies (10 atoms, 100 k-points, bands at 4 k-points): 13 s on 4 vCPUs (AMD EPYC).", "Our DFT code, r²SCAN DFPT Γ-point phonons, permittivity and Born charges with their ground state (10 atoms, 64 k-points, 432-point k-mesh for the density and further k-points of its own for the field's response): 2.0 min on 16 vCPUs (AMD EPYC).", "pydefect, finite-size charge corrections, 16 runs: 2 to 3 s each on 4 vCPUs, summing to 38 s.", "Its runs, timed or not, include those on the perfect crystal, and any on an element, but not those behind its hull of competing phases."]}}